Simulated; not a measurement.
{"title": "A matched pair for the selective deposition of Ru: RuCp₂, with SiMe₂(NMe₂)₂ as the inhibitor, on Ru(0001) and on SiO₂", "precursor": "RuCp₂ [bis(cyclopentadienyl)ruthenium]", "inhibitor": "SiMe₂(NMe₂)₂ [bis(dimethylamino)dimethylsilane]", "co-reactant": "H₂ [hydrogen]", "series": ["Selective deposition: each precursor, after SiMe₂(NMe₂)₂ [bis(dimethylamino)dimethylsilane], on two surfaces. The first is bare Ru(0001), and the second is amorphous SiO₂ with 4.1 OH per nm²", "Selective deposition: RuCp₂ [bis(cyclopentadienyl)ruthenium], after each inhibitor, on two surfaces. The first is bare Ru(0001), and the second is amorphous SiO₂ with 4.1 OH per nm²"], "method": "Plane-wave PAW DFT, on periodic slabs. Learned potentials quenched any glass and proposed the poses and paths, and r²SCAN+rVV10 refined the lowest, so it gives the structures, bond lengths and charges. The other functionals' energies are single points on those structures, with hybrids only where the slab has a gap. A lower pose or path may exist, and only a few sorts of first reaction were searched. On a layer those were up to three sorts at what is left of the surface, and one attack on the inhibitor.", "known_errors": "Such calculations failed our test of whether they predict a measured selectivity. A kinetic rule, which we fixed beforehand, turned their energies into a call of growth on one surface, on the other, or with no selectivity. It was right for 22 of 50 published cases (44%), where always saying “no selectivity” is right for 25. Of the 25 selective cases it got 6 and had 3 backwards, and it called 9 of the other 25 selective. Where all the functionals agreed it was right for 19 of 38. On 24 further cases it got 11, as does that same guess. This tests the slabs, the energies and that rule together, and says nothing of any one energy's accuracy. The simpler comparisons of rates that are given here weren't tested themselves, and neither they nor the methods' agreement should be read as a forecast of whether or where a film grows. Each surface is one small, ideal patch, which is taken to stay as it is. A rate is that of the most reactive site that was found, however scarce, so a face with few such sites can seem as reactive as one with many. Steps, grain boundaries, dirt, later reactions, the precursor's decomposition in the gas and the growth of nuclei are left out, so a ratio of first steps' rates isn't a film's selectivity. This method's transition states missed our check against measurements: r²SCAN+rVV10 put 18 of 19, mostly of small molecules on silicon and metals, lower against the gas than experiments do, and was off by 0.38 eV on average (76% of their mean size, or 3.7 decades in a rate at 250 °C), and rev-vdW-DF2 by 0.30 eV (59%). A second check judged r²SCAN+rVV10's mean errors by pass marks that we fixed beforehand. Its measurements are mostly of small molecules, and its desorptions mostly of weakly bound ones, near 200 K. The 55 free-energy barriers to desorption from metals were 22% off, mostly too high, which passes, but is no better than guessing one value for all (rev-vdW-DF2 was 30% off, mostly too low, and misses). Without Au and Ag r²SCAN+rVV10's error is 32%, which would miss. The 31 on bare oxides and graphite were 18% off, which passes (rev-vdW-DF2 was 29% off, and misses). The 20 prefactors of desorption were 1.5 decades off, mostly too high, which only just passes, but is no better than guessing one value for all. The 16 free-energy barriers to a first reaction on metals were 26% off, mostly too low, which misses (rev-vdW-DF2 was 26% off, mostly too low, and misses). The 14 free-energy barriers to a layer's decomposition on metals were 51% off, mostly too high, which misses, and is no better than guessing one value for all (rev-vdW-DF2 was 50% off, and misses). The worst was four times too high, in a perfect layer that left its fragments no free site, and 3 more layers gave no value. The 10 chances that a precursor reacts at a collision were 4.2 decades off, too high in 8, which misses, and is no better than guessing one value for all (rev-vdW-DF2 was 4.0 decades off, too high in 8, and misses). About half of those references are our estimates from the dose that saturates a face, whereas the calculation is for its best site. The 12 chances that H₂ or CH₄ reacts at a collision with a metal were 1.6 decades off, too high in 12, which passes (rev-vdW-DF2 was 1.0 decades off, too high in 10, and passes). The 43 full layers' densities were 27% off, which misses. On metals the outcome was right for 42 of 43 molecules that react on heating, and 18 of 27 that leave whole, which misses. Another 5 of its slowest cases hadn't ended. No rate was checked for a precursor of Mo, Ru or Hf, on a native oxide, or for any precursor on a layer. The SiO₂ slab isn't in its lowest form. The values here count from the slab as it was prepared, unless they say otherwise.", "definitions": "Energies are electronic ones, in eV, with no zero-point term. A binding energy, a top and a reaction energy count from the surface and the molecule apart, and are negative where they lie lower. A reaction's top is its highest saddle, or what stands in for one, and its products may lie higher still. Its barrier is that top above the whole molecule's bound state, as it's given. No barrier was searched between that state and the gas or a path's start, so the desorption barrier is taken as the binding's size. A reaction's values are those of the site where its path was followed, and its product may lie lower at another. A table of the fastest reaction's rates takes each method's own fastest at each temperature. But on a layer each reaction's way in from the gas was followed too, and gives the top where it's the harder step. A layer's loss counts from the intact layer, with any co-reactant apart. It's that of one of the better-held molecules, so a weaker one may go sooner, and the last ones later. A method that has no value for it is given r²SCAN+rVV10's in the fates. Those and the uptakes are a freshly dosed layer's, before any co-reactant. A star marks what is bound to the surface, and ·H a molecule or ligand that has taken up a hydrogen.", "rates": {"about": "Rates are by transition-state theory, from each named method's energies on r²SCAN+rVV10's structures, with a value for each temperature. The spread is the range of the methods' logarithms. rev-vdW-DF2 and optB88-vdW are close kin, so their agreement shows little. Gases are ideal, with their translation, rigid rotation, symmetry number and spin. Calculated vibrations are r²SCAN+rVV10's harmonic ones, of the whole molecule and of the surface's light atoms that it engages. A small imaginary one counts as real, and any under 50 cm⁻¹ is raised to that. Estimated vibrations come from a rule of ours, which turns a gas's rigid motions into soft vibrations and is fitted to calculated ones, so their prefactors are only typical ones. On 919 calculated states, most of them outside that fit, it misses the free energy's thermal part by 12% on average (about 13-fold in a rate at 280 °C), and by far more with bulky ligands, so it's shifted to match a like calculated state where there is one. For a bulky precursor that is bonded or reacting on an insulator's layer, that shift instead comes from fits of ours to how tightly its structure is held, made on about 4,000 calculated states. With each face left out in turn, they miss those states' thermal part by 5% on average (about threefold in a rate at 250 °C). They're less sure in the most crowded states, and at a top that is no saddle. On a conductor's layer the same fits are used, and are less sure, since they were made on insulators. They're corrected there by half of their mean miss on the clean face, for that precursor or else for others. Every site is taken to cover 0.2 nm², to match the calculated one, to ignore its neighbours and to trap each molecule that strikes it while it's empty. Desorption follows from that by detailed balance. “At once” marks a constant over kT/h, about 10¹³ s⁻¹, where this theory fails and no spread is given. A reaction's rate is how fast an unreacted site is converted for good, if that were its only reaction. A product can fall back until its by-product leaves, or until a further step uses it up, which is assumed to take a second. Only the time that a site spends unreacted is counted, so a rate can exceed that step's. A layer's group that leaves as a molecule counts as lost only once it's in the gas. An H atom that splits off an arriving molecule on a metal is assumed not to return. The rate includes the wait for a molecule, so it can't exceed the collisions, and methods that all reach that limit may still differ on the barrier. Tunnelling, other conformers and a weakly bound molecule's free gliding are left out, so the spread isn't the whole error. These are single steps on an ideal face, and not rates of growth.", "celsius": [150, 250, 350], "pressures_Pa": {"precursor": 10, "inhibitor": 100, "co-reactant": 100}}, "surfaces": {"Ru(0001)": {"is": "bare Ru(0001)", "work_function_eV": {"r²SCAN+rVV10": 5.15}}, "SiO₂": {"is": "amorphous SiO₂ with 4.1 OH per nm²", "note": "This is one patch of 1.5 nm² of one glass, whose sites differ from each other and from other patches'. It has strained small rings, and hollows about 5 Å deep.", "slab's_band_edges_from_the_vacuum_eV": {"r²SCAN+rVV10": {"highest_filled": -8.15, "lowest_empty": -1.93}, "HSE06-D3(BJ)": {"highest_filled": -9.09, "lowest_empty": -1.75}}}}, "precursor_on_the_clean_surfaces": {"Ru(0001)": {"cell": "1.01 nm², 64 atoms before the gas, 3×3 k-points and 510 eV", "doubts": ["Some of these results are doubtful; see the notes after them."], "whole_molecule": {"shortest_distances_Å": {"its Ru to the face's Ru": 2.47, "its C to the face's Ru": 2.13}, "its_most_stretched_bond": "Ru–C, by 111%", "bader_charge_of_the_bound_molecule_e": -0.47, "binding_energy_eV": {"r²SCAN+rVV10": -2.71, "rev-vdW-DF2": -2.33, "optB88-vdW": -2.21, "spread": "0.50 eV (18%)"}, "vibrations": "calculated"}, "fastest_reaction_by_r²SCAN+rVV10_at_250_C": {"equation": "RuCp₂ → C₁₀H₉Ru* + H*, by C–H scission", "doubts": ["Some of these results are doubtful; see the notes after them."], "sort": "scission of one of its C–H bonds", "lengths_at_its_top_Å": {"C–H, parting": 1.55}, "bader_charge_of_the_gas's_atoms_at_its_end_e": -0.76, "vibrations": "calculated", "log10_prefactor_per_second_at_250_C": 12.5, "notes_on_the_results": {"doubts": ["By r²SCAN+rVV10 at 250 °C its H could return within a second, so its rate holds only if that H is carried off."]}}, "notes_on_the_results": {"doubts": ["The bound molecule comes within 2.9 Å of its periodic image, so its energy includes that contact.", "The bound molecule has a bond far longer than in the gas (Ru–C, by 111%), so it's only loosely called whole. Its binding, and the barriers that count from it, are those of a molecule that has already opened or partly come apart."]}}}, "inhibitor_on_the_clean_surfaces": {"Ru(0001)": {"cell": "1.01 nm², 64 atoms before the gas, 3×3 k-points and 510 eV", "whole_molecule": {"shortest_distances_Å": {"its N to the face's Ru": 2.3}, "its_most_stretched_bond": "Si–N, by 4%", "bader_charge_of_the_bound_molecule_e": 0.05, "binding_energy_eV": {"r²SCAN+rVV10": -2.08, "rev-vdW-DF2": -1.63, "optB88-vdW": -1.66, "spread": "0.45 eV (22%)"}, "vibrations": "calculated", "desorption": {"log10_prefactor_per_second_at_250_C": 20.5, "log10_rate_constant_per_second": {"r²SCAN+rVV10": [-3.6, 1.0, 4.1], "rev-vdW-DF2": [1.7, 5.3, 7.8], "optB88-vdW": [1.4, 5.0, 7.5], "spread": [5.3, 4.3, 3.7]}}}, "fastest_reaction_by_r²SCAN+rVV10_at_250_C": {"equation": "SiMe₂(NMe₂)₂ → C₆H₁₇N₂Si* + H*, by C–H scission", "doubts": ["Some of these results are doubtful; see the notes after them."], "sort": "scission of one of its C–H bonds", "lengths_at_its_top_Å": {"C–H, parting": 1.42}, "bader_charge_of_the_gas's_atoms_at_its_end_e": -0.55, "reaction_energy_eV": {"r²SCAN+rVV10": -2.75, "rev-vdW-DF2": -2.23, "optB88-vdW": -2.15, "spread": "0.60 eV (22%)"}, "vibrations": "calculated", "log10_prefactor_per_second_at_250_C": 12.3, "notes_on_the_results": {"doubts": ["Its reaction energy is that of a lower form of the product, to which no way was calculated."]}}, "other_reactions": [{"equation": "SiMe₂(NMe₂)₂ → SiMe₂(NMe₂)* + NMe₂*", "r²SCAN+rVV10": {"reaction_energy_eV": -2.41}, "notes_on_the_results": {"doubts": ["At 250 °C its product mostly falls back."]}}]}, "SiO₂": {"whole_molecule": {"shortest_distances_Å": {"its N to the face's H": 1.6}, "bader_charge_of_the_bound_molecule_e": 0.17, "binding_energy_eV": {"r²SCAN+rVV10": -1.3, "rev-vdW-DF2": -1.23, "optB88-vdW": -1.45, "HSE06-D3(BJ)": -1.28, "ωB97M-V": -1.21, "spread": "0.24 eV (18%)"}, "vibrations": "calculated", "desorption": {"log10_prefactor_per_second_at_250_C": 20.2, "log10_rate_constant_per_second": {"r²SCAN+rVV10": [5.7, 8.5, 10.3], "rev-vdW-DF2": [6.5, 9.1, 10.9], "optB88-vdW": [3.9, 7.0, 9.1], "HSE06-D3(BJ)": [5.9, 8.6, 10.4], "ωB97M-V": [6.7, 9.3, 11.0], "spread": [2.8, 2.3, 1.9]}}}, "fastest_reaction_by_r²SCAN+rVV10_at_250_C": {"equation": "O–H* + SiMe₂(NMe₂)₂ → O–SiMe₂(NMe₂)* + HNMe₂", "sort": "exchange of its NMe₂ with the face's O–H", "lengths_at_its_top_Å": {"O–H, parting": 1.95, "H–N, forming": 1.02, "Si–O, forming": 2.2}, "desorption_barrier_of_the_by_product_eV": {"r²SCAN+rVV10": 0.41, "rev-vdW-DF2": 0.37, "optB88-vdW": 0.54, "HSE06-D3(BJ)": 0.41, "ωB97M-V": 0.45, "spread": "0.17 eV (41%)"}, "vibrations": "calculated", "log10_prefactor_per_second_at_250_C": 11.3}}}, "inhibitor_layers": {"Ru(0001)": {"form": "a layer of SiC₆H₁₇N₂ from SiMe₂(NMe₂)₂, held by C–Ru and N–Ru bonds (SiMe₂(NMe₂)₂ → SiC₆H₁₇N₂* + ½ H₂)", "molecules_in_the_cell": 3, "molecules_per_nm2": 1.9, "height_Å": 5.5, "bonds_to_the_face": {"C–Ru": {"for_each_molecule": 1.7, "mean_Å": 2.22}, "N–Ru": {"for_each_molecule": 1.3, "mean_Å": 2.29}}, "share_of_the_face_hidden_from_above": 0.93, "widest_opening_from_above_Å": 1.3, "widest_opening_with_one_missing_Å": 5.4, "energy_of_adding_the_first_eV": {"r²SCAN+rVV10": -2.2, "rev-vdW-DF2": -1.79, "optB88-vdW": -1.77, "spread": "0.43 eV (20%)"}, "loss_by_heat": {"equation": "C₆H₁₇N₂Si* → CH₂* + C₅H₁₅N₂Si*", "doubts": ["Only the scission of one of each molecule's Si–C bonds was searched. Its other bonds may part far sooner.", "Some of these results are doubtful; see the notes after them."], "reaction_energy_eV": {"r²SCAN+rVV10": -0.59, "rev-vdW-DF2": -0.53, "optB88-vdW": -0.32, "spread": "0.27 eV (46%)"}, "vibrations": "calculated and estimated", "log10_rate_of_crossing_its_top_per_molecule_per_second": {"r²SCAN+rVV10": [10.8, 11.1, 11.4], "rev-vdW-DF2": [10.8, 11.2, 11.4], "optB88-vdW": [8.9, 9.6, 10.1], "spread": [1.9, 1.6, 1.3]}, "notes_on_the_results": {"doubts": ["By r²SCAN+rVV10 at 250 °C its product mostly falls back, so its rate of crossing is an upper limit on its decomposing by this path.", "In C₆H₁₇N₂Si* → CH₂* + C₅H₁₅N₂Si* nothing was followed to the gas. Its products were reached by no joined path, and may still lie far above their lowest places. So the molecule may decompose nearly as fast as it crosses that top.", "Its reaction energy is that of a lower form of the product, to which no way was calculated."]}}, "loss_by_H₂": {"equation": "C₆H₁₇N₂Si* + H₂ → SiMe₂(NMe₂)₂ + H*", "doubts": ["Some of these results are doubtful; see the notes after them."], "reaction_energy_with_the_by_product_in_the_gas_eV": {"r²SCAN+rVV10": 0.63, "rev-vdW-DF2": 0.38, "optB88-vdW": 0.56, "spread": "0.25 eV (40%)"}, "vibrations": "calculated", "log10_rate_per_molecule_per_second": {"r²SCAN+rVV10": [0.7, 1.6, 2.1], "rev-vdW-DF2": [0.1, 0.9, 1.4], "optB88-vdW": [-0.5, 0.5, 1.1], "spread": [1.2, 1.1, 1.0]}, "notes_on_the_results": {"doubts": ["The layer is crowded, in that its weakest molecule gains 1.4 eV less than a lone one in r²SCAN+rVV10. Any one molecule's loss can relieve that, so a fast loss may only thin the layer."]}}}, "SiO₂": {"form": "a layer of SiC₄H₁₂N from SiMe₂(NMe₂)₂, held by Si–O bonds, in place of some of the face's H (SiMe₂(NMe₂)₂ + H* → SiC₄H₁₂N* + C₂H₇N)", "molecules_in_the_cell": 3, "molecules_per_nm2": 2.1, "height_Å": 3.8, "bonds_to_the_face": {"Si–O": {"for_each_molecule": 1.0, "mean_Å": 1.68}}, "share_of_the_face_hidden_from_above": 0.74, "widest_opening_from_above_Å": 4.0, "widest_opening_with_one_missing_Å": 6.1, "face's_protons_left_in_the_cell": {"O–H": 3}, "energy_of_adding_the_first_eV": {"r²SCAN+rVV10": -1.47, "rev-vdW-DF2": -1.4, "optB88-vdW": -1.56, "HSE06-D3(BJ)": -1.49, "ωB97M-V": -1.41, "spread": "0.16 eV (11%)"}, "loss_by_heat": {"equation": "C₄H₁₂NOSi* + H* → C₄H₁₃NOSi", "doubts": ["Some of these results are doubtful; see the notes after them."], "reaction_energy_with_the_by_product_in_the_gas_eV": {"r²SCAN+rVV10": 2.52, "rev-vdW-DF2": 2.26, "optB88-vdW": 2.59, "HSE06-D3(BJ)": 2.54, "ωB97M-V": 2.56, "spread": "0.33 eV (13%)"}, "vibrations": "calculated", "log10_rate_per_molecule_per_second": {"r²SCAN+rVV10": [-11.2, -6.6, -3.4], "rev-vdW-DF2": [-9.2, -4.9, -2.0], "optB88-vdW": [-10.5, -5.7, -2.6], "HSE06-D3(BJ)": [-10.9, -6.3, -3.2], "ωB97M-V": [-10.9, -6.3, -3.2], "spread": [2.0, 1.7, 1.4]}, "notes_on_the_results": {"doubts": ["Another proposed path, which might be lower, came to nothing in DFT.", "A path with a saddle 0.22 eV lower was passed over, for its poorer product or its other stages.", "The layer is crowded, in that its weakest molecule gains 0.5 eV less than a lone one in r²SCAN+rVV10. Any one molecule's loss can relieve that, so a fast loss may only thin the layer."]}}, "loss_by_H₂": {"equation": "C₄H₁₂NSi* + H₂ → C₄H₁₃NSi + H*", "doubts": ["Some of these results are doubtful; see the notes after them."], "reaction_energy_with_the_by_product_in_the_gas_eV": {"r²SCAN+rVV10": 1.38, "rev-vdW-DF2": 1.21, "optB88-vdW": 1.52, "HSE06-D3(BJ)": 1.34, "ωB97M-V": 1.49, "spread": "0.31 eV (22%)"}, "vibrations": "calculated", "log10_rate_per_molecule_per_second": {"r²SCAN+rVV10": [-27.7, -21.8, -17.7], "rev-vdW-DF2": [-26.4, -20.7, -16.8], "optB88-vdW": [-27.9, -21.9, -17.8], "HSE06-D3(BJ)": [-27.3, -21.4, -17.4], "ωB97M-V": [-30.0, -23.6, -19.2], "spread": [3.6, 2.9, 2.4]}, "notes_on_the_results": {"doubts": ["The layer is crowded, in that its weakest molecule gains 0.5 eV less than a lone one in r²SCAN+rVV10. Any one molecule's loss can relieve that, so a fast loss may only thin the layer."]}}}}, "precursor_on_a_full_layer": {"Ru(0001)": {"note": "These take the layer as given, though r²SCAN+rVV10 doesn't show it to stay at 150 or 250 or 350 °C.", "whole_molecule": {"shortest_distances_Å": {"its H to an inhibitor's H": 2.23}, "height_of_its_Ru_above_the_undisturbed_layer's_highest_heavy_atom_Å": 1.4, "bader_charge_of_the_bound_molecule_e": 0.0, "binding_energy_eV": {"r²SCAN+rVV10": -0.78, "rev-vdW-DF2": -0.66, "optB88-vdW": -0.88, "spread": "0.22 eV (28%)"}, "vibrations": "estimated", "desorption": {"log10_prefactor_per_second_at_250_C": 16.3, "log10_rate_constant_per_second": {"r²SCAN+rVV10": [8.3, 9.9, 10.9], "rev-vdW-DF2": [9.7, 11.0, 11.9], "optB88-vdW": [7.1, 8.9, 10.1], "spread": [2.6, 2.1, 1.8]}}}, "fastest_reaction_by_r²SCAN+rVV10_at_250_C": {"equation": "RuCp₂ → C₁₀H₉Ru* + H*, by C–H scission", "doubts": ["Some of these results are doubtful; see the notes after them."], "sort": "scission of one of its C–H bonds", "lengths_at_its_top_Å": {"C–H, parting": 1.57}, "reaction_energy_eV": {"r²SCAN+rVV10": -0.12, "rev-vdW-DF2": 0.26, "optB88-vdW": 0.17, "spread": "0.38 eV (317%)"}, "vibrations": "estimated", "log10_prefactor_per_second_at_250_C": 11.4, "notes_on_the_results": {"doubts": ["By r²SCAN+rVV10 at 250 °C its H could return within a second, so its rate holds only if that H is carried off.", "Its saddle wasn't followed down to the reactants and the products.", "The search moved inhibitors by up to 3.9 Å across the face, and the energies include that. No barrier to those moves was calculated, so the layer may block more than this shows."]}}, "other_reactions": [{"equation": "[C₆H₁₇N₂Si]* + RuCp₂ → C₅H₅* + [C₆H₁₇N₂Si]Ru(C₅H₅)*, where the inhibitor's group is in square brackets", "doubts": ["Some of these results are doubtful; see the notes after them."], "r²SCAN+rVV10": {"reaction_energy_eV": 0.72}, "notes_on_the_results": {"doubts": ["At 250 °C its product mostly falls back.", "Its saddle wasn't followed down to the reactants and the products."]}}]}, "SiO₂": {"whole_molecule": {"shortest_distances_Å": {"its H to the face's O": 2.49}, "height_of_its_Ru_above_the_undisturbed_layer's_highest_heavy_atom_Å": 1.1, "bader_charge_of_the_bound_molecule_e": 0.0, "binding_energy_eV": {"r²SCAN+rVV10": -0.72, "rev-vdW-DF2": -0.69, "optB88-vdW": -0.98, "HSE06-D3(BJ)": -0.77, "ωB97M-V": -0.82, "spread": "0.29 eV (40%)"}, "vibrations": "estimated", "desorption": {"log10_prefactor_per_second_at_250_C": 16.3, "log10_rate_constant_per_second": {"r²SCAN+rVV10": [9.1, 10.5, 11.4], "rev-vdW-DF2": [9.4, 10.7, 11.6], "optB88-vdW": [5.9, 7.9, 9.2], "HSE06-D3(BJ)": [8.4, 9.9, 10.9], "ωB97M-V": [7.9, 9.5, 10.6], "spread": [3.5, 2.8, 2.4]}}}, "fastest_reaction_by_r²SCAN+rVV10_at_250_C": {"equation": "O–H* + RuCp₂ → O–Ru(C₅H₅)* + CpH", "doubts": ["Some of these results are doubtful; see the notes after them."], "sort": "exchange of its C₅H₅ with the face's O–H", "lengths_at_its_top_Å": {"O–H, parting": 1.6, "H–C, forming": 1.16, "Ru–O, forming": 2.93}, "reaction_energy_with_the_by_product_in_the_gas_eV": {"r²SCAN+rVV10": 2.28, "rev-vdW-DF2": 2.31, "optB88-vdW": 1.99, "HSE06-D3(BJ)": 2.32, "ωB97M-V": 2.23, "spread": "0.33 eV (14%)"}, "desorption_barrier_of_the_by_product_eV": {"r²SCAN+rVV10": 1.22, "rev-vdW-DF2": 1.1, "optB88-vdW": 1.24, "HSE06-D3(BJ)": 1.01, "ωB97M-V": 1.14, "spread": "0.23 eV (19%)"}, "vibrations": "estimated", "log10_prefactor_per_second_at_250_C": 11.3, "notes_on_the_results": {"doubts": ["Its saddle wasn't followed down to the reactants and the products."]}}}}, "precursor_on_a_layer_with_one_molecule_missing": {"Ru(0001)": {"note": "These take the layer as given, though r²SCAN+rVV10 doesn't show it to stay at 150 or 250 or 350 °C.", "doubts": ["Some of these results are doubtful; see the notes after them."], "whole_molecule": {"shortest_distances_Å": {"its H to the face's Ru": 2.75}, "height_of_its_Ru_above_the_undisturbed_layer's_highest_heavy_atom_Å": -0.2, "bader_charge_of_the_bound_molecule_e": -0.1, "binding_energy_eV": {"r²SCAN+rVV10": -1.05, "rev-vdW-DF2": -0.91, "optB88-vdW": -1.16, "spread": "0.25 eV (24%)"}, "vibrations": "estimated", "desorption": {"log10_prefactor_per_second_at_250_C": 16.3, "log10_rate_constant_per_second": {"r²SCAN+rVV10": [5.2, 7.3, 8.7], "rev-vdW-DF2": [6.8, 8.7, 9.9], "optB88-vdW": [3.8, 6.2, 7.8], "spread": [3.0, 2.5, 2.1]}}}, "notes_on_the_results": {"doubts": ["The whole precursor also has a lower state between the inhibitors. In r²SCAN+rVV10 it lies at -1.47 eV from the gas, and a held structure on that way in at -0.65. The rates don't wait in it, and so may be too high where it's cool."]}}, "SiO₂": {"whole_molecule": {"shortest_distances_Å": {"its H to the face's O": 2.36}, "height_of_its_Ru_above_the_undisturbed_layer's_highest_heavy_atom_Å": -0.3, "bader_charge_of_the_bound_molecule_e": 0.01, "binding_energy_eV": {"r²SCAN+rVV10": -0.69, "rev-vdW-DF2": -0.63, "optB88-vdW": -0.96, "HSE06-D3(BJ)": -0.8, "ωB97M-V": -0.81, "spread": "0.33 eV (48%)"}, "vibrations": "estimated", "desorption": {"log10_prefactor_per_second_at_250_C": 16.3, "log10_rate_constant_per_second": {"r²SCAN+rVV10": [9.4, 10.7, 11.6], "rev-vdW-DF2": [10.2, 11.4, 12.1], "optB88-vdW": [6.2, 8.2, 9.5], "HSE06-D3(BJ)": [8.0, 9.6, 10.7], "ωB97M-V": [7.9, 9.6, 10.6], "spread": [4.0, 3.2, 2.6]}}}, "fastest_reaction_by_r²SCAN+rVV10_at_250_C": {"equation": "O–H* + RuCp₂ → O–Ru(C₅H₅)* + CpH", "sort": "exchange of its C₅H₅ with the face's O–H", "lengths_at_its_top_Å": {"O–H, parting": 1.22, "H–C, forming": 1.37, "Ru–O, forming": 2.27}, "reaction_energy_with_the_by_product_in_the_gas_eV": {"r²SCAN+rVV10": 2.06, "rev-vdW-DF2": 2.09, "optB88-vdW": 1.75, "HSE06-D3(BJ)": 2.03, "ωB97M-V": 2.05, "spread": "0.34 eV (17%)"}, "desorption_barrier_of_the_by_product_eV": {"r²SCAN+rVV10": 1.25, "rev-vdW-DF2": 1.19, "optB88-vdW": 1.3, "HSE06-D3(BJ)": 1.04, "ωB97M-V": 1.16, "spread": "0.26 eV (21%)"}, "vibrations": "estimated", "log10_prefactor_per_second_at_250_C": 11.8, "notes_on_the_results": {"doubts": ["The search met a form of the layer that lies 0.30 eV below the one that it was given, and its energies count from that."]}}, "notes_on_the_results": {"doubts": ["The search met a form of the layer that lies 0.30 eV below the one that it was given, and its energies count from that."]}}}, "comparison": {"about": "These are calculated steps on ideal slabs, and no forecast of whether or where a film grows, even where the methods agree. A rule that we built on such steps called 22 of 50 published cases of selective deposition rightly (44%), where always saying “no selectivity” gets 25. What follows comes from the same states as the rates above. The precursor's uptake is how often an empty site gains it for at least a second. Where the bound molecule stays that long, every collision is assumed to count, less any that a calculated saddle before that state turns back. Otherwise it's the collisions times the chance of its likeliest reaction that leaves its central atom there. It has a range where a product can fall back or carry that atom off, or where the whole molecule, if it ignored its neighbours, would fill most sites but leaves within a second, as the further step that uses that state up takes a second or no time. Where r²SCAN+rVV10 has a by-product leave within that second, its calculated exit is the further step, and gives no range. By our own criterion the inhibitor stays where a lone molecule takes the layer's form within 100 s at 100 Pa, and then can't return to the gas within a second. A form that loses an H to a metal, or an acidic one to a bare metallic nitride's N or a metal's adsorbed O (whose hop to the metal is assumed), stays instead unless it's over 0.2 eV uphill in free energy, with that H adsorbed or gone as H₂ at 0.1 Pa, and always where we lack the H's energy. The layer is then taken to be complete, unless heat removes one of its molecules, or takes one over the top of a scission on a metal (other than a β hydrogen's), within a second, which may only thin it, and the precursor then has no rate. Nor has it where a form that wouldn't last crosses such a top, or loses one of two fragments other than H, sooner than it returns to the gas. Otherwise, where no form stays the surface is taken to be clean, though a few molecules may still break there, and where only another form does, whose layer wasn't calculated, the precursor has no rate. A layer is full by our own cut-off on what a further molecule gains, and a missing molecule's site is as it was before the inhibitor came. Further bonds, cross-links and reactions of a molecule's leftover ligands are left out, and only a few sorts of loss were searched. A form that has given off a by-product is assumed not to return, though on a hydroxylated oxide it might, by taking a neighbouring OH's proton.", "the_inhibitor's_fate": {"Ru(0001)": {"note": "These leave out a possible way of decomposing, which wasn't searched.", "r²SCAN+rVV10": ["thins or decomposes", "thins or decomposes", "thins or decomposes"], "rev-vdW-DF2": ["thins or decomposes", "thins or decomposes", "thins or decomposes"], "optB88-vdW": ["thins or decomposes", "thins or decomposes", "thins or decomposes"]}, "SiO₂": {"r²SCAN+rVV10": ["stays", "stays", "stays"], "rev-vdW-DF2": ["stays", "stays", "stays"], "optB88-vdW": ["stays", "stays", "stays"], "HSE06-D3(BJ)": ["stays", "stays", "stays"], "ωB97M-V": ["stays", "stays", "stays"]}}, "log10_of_the_precursor's_uptake_on_Ru(0001)_over_that_on_SiO₂": {"without the inhibitor": {"r²SCAN+rVV10": ["12.3 to 17.2", 14.6, 12.2], "rev-vdW-DF2": ["13.1 to 17.4", 14.6, 12.2], "optB88-vdW": ["8.4 to 13.1", 11.6, 9.7], "spread": [4.7, 3.0, 2.5]}}, "at_250_C": {"the inhibitor": "By r²SCAN+rVV10, on Ru(0001) the inhibitor thins or decomposes, and on SiO₂ it stays. On Ru(0001) heat breaks up a better-held molecule of the layer in very roughly 10^-11 s (C₆H₁₇N₂Si* → CH₂* + C₅H₁₅N₂Si*, -0.6 eV), though its fragments may rejoin. What that leaves can differ from the calculated gap. On Ru(0001) H₂ removes a better-held molecule of the layer in about 10^-2 s (C₆H₁₇N₂Si* + H₂ → SiMe₂(NMe₂)₂ + H*, +0.6 eV), which may only thin it, as it's crowded. What that leaves can differ from the calculated gap. On SiO₂ one more molecule would still lower the free energy, by up to 0.5 eV, so a real layer may be denser, and may block better. On SiO₂ each of its molecules keeps a reactive group on its Si, whose further reactions are left out.", "without the inhibitor": "By r²SCAN+rVV10, on Ru(0001) the precursor binds by 2.7 eV and stays, and is assumed to be taken up at every collision, which is an upper limit, as any barrier on its way in is left out. On Ru(0001) its bound state already has a bond far longer than in the gas, and so is partly reacted. On SiO₂ the precursor is taken up by reacting (O–H* + RuCp₂ → O–Ru(C₅H₅)* + CpH), at under 10^-10 s⁻¹. Its calculated uptake is at least tenfold faster on Ru(0001) by all 3 methods."}}}